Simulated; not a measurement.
{"formula": "PaSn2Br8", "space_group": "C2/m", "property": "refractive index and optical absorption", "method": {"name": "r²SCAN+rVV10 by independent particles, moved to HSE06's gap, without excitons, local fields, phonons or spin–orbit coupling", "program": "dft", "known_error": "We have no test on magnets, and in our tests on 54 other crystals with direct gaps over 1.2 eV, it missed the refractive index measured below the gap by 3% on average."}, "notes": ["Spin–orbit coupling, which is left out, splits a partly filled f shell, and may change the gap and this spectrum markedly.", "The onsets share the error of HSE06's gap. We have no test on such magnets, and in our tests on four magnetic dioxides of actinides HSE06 missed the measured gap by 0.3 eV on average.", "Coordinates of k are in the reciprocal axes of the conventional cell.", "The remaining notes are on the crystal's structure and ground state.", "Few compounds of Pa have been made, so a missing competing phase is likelier than usual.", "A partly filled 5f shell has several states in r²SCAN, and a calculation can end in one that is up to 0.1 eV per atom above the lowest, with another gap and another ranking of the magnetic orders.", "r²SCAN puts the filled 5f levels of protactinium too high and the empty ones too low, so the real gap may be much wider than r²SCAN's, as it was by 1.5 to 2 eV in our tests of three dioxides.", "With spin–orbit coupling a gap in r²SCAN+rVV10 is usually too narrow, so it needn't be nearer the real one than the gap without.", "r²SCAN+rVV10 can choose the wrong magnetic order, or give one to a crystal that really has none."], "caution": "Some of these results are doubtful; see the notes after them.", "values": {"refractive_index_at_long_wavelengths": 1.99, "electronic_permittivity": 3.94, "refractive_index_at_589_nm": 2.04, "refractive_index_at_589_nm_by_polarisation": {"along b": 1.96, "at 24° from a": 2.06, "at 26° from c": 2.11}, "birefringence_at_long_wavelengths": 0.135, "birefringence_at_589_nm": 0.153, "abbe_number": 24, "onset_of_direct_absorption_at_1_per_μm_eV": 4.19, "onset_above_band_gap_eV": 1.24, "onset_of_direct_absorption_at_10_per_μm_eV": 5.12, "direct_absorption_at_589_nm_per_μm": 0, "efficiency_of_an_ideal_solar_cell_0.5_μm_thick_by_direct_absorption_percent": 0.5}, "structure": {"cell": {"a": 13.406, "b": 7.217, "c": 8.008, "beta": 91.34}, "sites": [["Pa", "2a", 0, 0, 0], ["Sn", "4i", 0.1349, 0, 0.4985], ["Br", "4i", 0.194, 0, 0.8834], ["Br", "4i", 0.3133, 0, 0.384], ["Br", "8j", 0.0571, 0.2584, 0.2479]], "relaxed_in": "r²SCAN+rVV10", "starting_structure": "a calculated one from the Alexandria database"}, "ground_state": {"method": "r²SCAN+rVV10", "program": "dft", "energy_above_hull_meV_per_atom": 60, "magnetic_order": "ferromagnetic", "kind_of_order_is_decided_in_this_method": false}, "notes_on_the_results": {"notes": ["Every transition is moved up by 1.76 eV, which makes the least direct gap 2.95 eV, as in HSE06. That is also its band gap.", "The transition across r²SCAN+rVV10's least direct gap, at the zone-boundary point k = (0, 0, 0.5), is forbidden or nearly so: its Kane energy 2|p|²/m is under 0.01 eV. The first transition at that point whose mean Kane energy is 1 eV or more lies 2.86 eV higher.", "Direct absorption that is under 1 per μm, but can still matter in a thick piece, begins at the least direct gap of 2.95 eV.", "Some polarisation reaches 1 per μm at 3.93 eV, and each has done so by 4.51 eV. But they don't all reach it at once until 4.84 eV.", "Up to 10 eV, the mean ε₂, smoothed by 0.1 eV, has peaks of 7.4 at 6.0 eV and 5.5 at 7.6 eV.", "Sunlight (AM1.5G) offers 2.1 mA/cm² above the band gap of 2.95 eV, of which a film 500 nm thick on a mirror, with no reflection at its front, absorbs 0.2. With only the radiative loss of a perfect absorber with that gap, a film's efficiency would be 0.5%. That is as uncertain as the absorption near the edge.", "The shift exceeds the gap that it corrects, so the strength of the absorption near the edge is uncertain. Where that absorption is strong, the index is uncertain too, even at long wavelengths. In a magnet one shift for all transitions is crude, and those within an ion's own shell, which colour many such crystals, are missing. Local fields would lower the index and the absorption most for light polarised perpendicular to its chains. With Pa, spin–orbit coupling could lower the edge by anything from almost nothing to about 1.2 eV, and no value from this spectrum is corrected for that. If p, d or f levels of Pa form a band edge, spin–orbit coupling mixes them, which can brighten a weak or forbidden transition, though not one that parity forbids, and can shrink the spread between polarisations. r²SCAN+rVV10 misplaces the f levels of Pa, so the transitions from or to them are unreliable.", "The remaining notes are on the crystal's structure and ground state.", "The ground state's moments on protactinium are the spins alone, without the orbital moments that spin–orbit coupling brings. The real moments on protactinium, and their order, may be quite different, or they may vanish.", "The magnetic order is undecided, since the lowest states are too close to rank with confidence. The spins lie 7.2 Å or more apart and hardly couple, so they would be paramagnetic at all but the lowest temperatures."]}, "run_times": {"this_property": ["HSE06 single point with band energies, 2 runs (11 atoms, 18 k-points, bands at 5 k-points, spin-polarised): 1.7 to 1.8 min each on 16 vCPUs (AMD EPYC).", "PBEsol+U single point, 2 runs (11 atoms, 9 k-points, spin-polarised): 10 to 23 s each on 4 vCPUs (Intel Xeon).", "PBEsol+U search for the lowest filling of the orbitals (11 atoms, 9 k-points, spin-polarised, light settings): 17 s on 4 vCPUs (Intel Xeon).", "r²SCAN+rVV10 single point with independent-particle optics, 2 runs (11 atoms, 144 k-points, spin-polarised): 34 s (1 k-point for the optics, 31 empty bands) and 16 min (79 empty bands, k·p interpolation between the k-points) on 16 vCPUs.", "Together these used 5.5 vCPU-hours."]}}